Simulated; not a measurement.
{"formula": "Ti5WIr4", "space_group": "P4/mmm", "property": "relaxed structure and formation energy", "method": {"name": "r²SCAN", "program": "dft", "known_error": "On alloys and other crystals with few anions or none in our tests, it missed measured formation enthalpies by 0.05 eV per atom and volumes by 1.5% on average. Its competing phases and elements may have used any of our builds. Put on one zero, their energies agreed within 0.13 meV per atom in nine of ten, but about one magnetic run in fifty ended in another state."}, "notes": ["A learned potential took the relaxation's first steps, and DFT finished it. No distortion of lower symmetry was looked for, except any that an order of spins or orbitals brings, so the crystal may be unstable against one.", "The values with spin–orbit coupling rest on a further run, with no atom moved. All the others leave it out.", "The hull is built from a list of measured and predicted phases of these elements, in the same method. Most of those were relaxed by a learned potential and then loosely by DFT, which in a few left the potential's cell as it was.", "In our tests the cohesive energies of 22 transition metals missed by 0.4 eV per atom on average, and a compound carries its elements' errors in proportion.", "The states at the Fermi level are averaged over about 0.1 eV.", "A label such as Ti1 counts that element's sites, in the structure's order.", "The formation energy is relative to ω-Ti (lower in r²SCAN than its usual form), bcc W and fcc Ir.", "Our list of phases has no other structure of this formula, so none was compared."], "structure": {"cell": {"a": 3.149, "c": 15.199}, "sites": [["Ti", "1a", 0, 0, 0], ["Ti", "2g", 0, 0, 0.1985], ["Ti", "2g", 0, 0, 0.4001], ["W", "1d", 0.5, 0.5, 0.5], ["Ir", "2h", 0.5, 0.5, 0.0976], ["Ir", "2h", 0.5, 0.5, 0.2935]], "relaxed_in": "r²SCAN", "before_relaxation": {"source": "a calculated one from the Alexandria database", "space_group": "P4/mmm", "cell": {"a": 3.171, "c": 15.214}, "sites": [["Ti", "1a", 0, 0, 0], ["Ti", "2g", 0, 0, 0.1987], ["Ti", "2g", 0, 0, 0.3998], ["W", "1d", 0.5, 0.5, 0.5], ["Ir", "2h", 0.5, 0.5, 0.098], ["Ir", "2h", 0.5, 0.5, 0.294]]}}, "values": {"formation_energy_eV_per_atom": -0.752, "energy_above_hull_meV_per_atom": 78, "cohesive_energy_eV_per_atom": 6.74, "band_gap_eV": 0.0, "states_at_fermi_level_per_eV_per_atom": 0.84, "unenhanced_sommerfeld_coefficient_mJ_per_K2_per_mol_of_atoms": 1.97, "density_g_per_cm3": 13.13, "volume_Å3_per_atom": 15.07, "magnetic_order": "none", "formation_energy_with_spin_orbit_eV_per_atom": -0.745, "band_gap_with_spin_orbit_eV": 0.0, "states_at_fermi_level_with_spin_orbit_per_eV_per_atom": 0.85, "dimensions_of_bonding": 3, "is_polar": false, "nearest_neighbours_Å": {"Ti–Ir": 2.65, "Ti–W": 2.69}, "neighbours": {"Ti1": "8 Ir at 2.68 Å and 6 Ti (2 at 3.02 and 4 at 3.15 Å)", "Ti2": "8 Ir (4 at 2.65 and 4 at 2.70 Å) and 6 Ti (1 at 3.02, 1 at 3.06 and 4 at 3.15 Å)", "Ti3": "4 W at 2.69 Å, 4 Ir at 2.75 Å and 6 Ti (1 at 3.04, 1 at 3.06 and 4 at 3.15 Å)", "W": "8 Ti at 2.69 Å, 2 Ir at 3.14 Å and 4 W at 3.15 Å", "Ir1": "8 Ti (4 at 2.68 and 4 at 2.70 Å) and 6 Ir (1 at 2.97, 1 at 2.98 and 4 at 3.15 Å)", "Ir2": "8 Ti (4 at 2.65 and 4 at 2.75 Å), 5 Ir (1 at 2.98 and 4 at 3.15 Å) and 1 W at 3.14 Å"}, "lowest_mixture_of_other_formulas": [{"formula": "Ti4WIr3", "space_group": "I4/mmm", "share_of_atoms": 0.8, "formation_energy_eV_per_atom": -0.798, "structure_is_from": "Alexandria"}, {"formula": "TiIr", "space_group": "Cmmm", "share_of_atoms": 0.2, "formation_energy_eV_per_atom": -0.957, "structure_is_from": "OQMD"}], "energy_above_that_mixture_meV_per_atom": 78}, "notes_on_the_results": {"notes": ["No lower state came from starting with parallel or opposed spins. The first, coarse run had moments, which died in the relaxation."]}, "run_times": {"relaxation_and_ground_state": ["The learned potential PET-MAD, first guess at the structure, which DFT may not use (10 atoms): 14 s on 4 vCPUs (Intel Xeon).", "r²SCAN single point, 9 runs (10 atoms): from 10 s (256 k-points, light settings) to 31 s (256 k-points, spin-polarised, light settings) on 4 vCPUs, summing to 3.2 min.", "r²SCAN single point, 2 runs (20 atoms, 128 k-points, spin-polarised, light settings): 9 to 13 s each on 16 vCPUs (AMD EPYC).", "r²SCAN relaxation, 2 runs (10 atoms, 288 k-points, spin-polarised, 5 steps): 20 to 21 s each on 16 vCPUs (AMD EPYC).", "r²SCAN single point with band energies (10 atoms, 324 k-points, bands at 162 k-points): 9 s on 16 vCPUs (AMD EPYC).", "r²SCAN single point with density of states (10 atoms, 162 k-points, 1,296-point k-mesh for the density of states): 19 s on 4 vCPUs (AMD EPYC).", "r²SCAN+SOC single point with density of states (10 atoms, 162 k-points, 1,296-point k-mesh for the density of states): 27 s on 16 vCPUs (AMD EPYC).", "Together these used 42 vCPU-minutes."]}}